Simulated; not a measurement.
{"formula": "Ti3Pt", "space_group": "Pm-3n", "property": "magnetic ordering temperature, exchange couplings and magnons", "method": {"name": "r²SCAN linear response, with a classical Monte Carlo", "program": "The DFT code and UppASD 6.0.2"}, "notes": ["The spins are turned slightly, with all the electrons free to relax, and the energy is mapped on E = −Σ J e·e over pairs of unit vectors, so a positive J favours parallel spins.", "The model leaves out anisotropy, which can hold a collinear order against a small gain.", "The Curie–Weiss temperature is much rougher than an ordering temperature, and can have the wrong sign where couplings compete.", "A coupling's neighbours are the number of such pairs that an atom of its first site has, on average.", "The values leave out spin–orbit coupling."], "caution": "Some of these results are doubtful; see the notes after them.", "structure": {"cell": {"a": 5.034}, "sites": [["Ti", "6c", 0.25, 0, 0.5], ["Pt", "2a", 0, 0, 0]], "relaxed_in": "r²SCAN", "starting_structure": "a measured one from the Crystallography Open Database"}, "values": {"curie_temperature_K": null, "mean_field_temperature_K": null, "curie_weiss_temperature_K": 99, "model_keeps_the_order": false, "magnon_bandwidth_meV": null, "mean_spins_with_what_they_induce_μB": {"Ti": 0.53}, "chief_couplings": [{"pair": "Ti–Ti", "distance_Å": 2.52, "neighbours": 2, "spins": "parallel", "J_meV": 24.7}, {"pair": "Ti–Ti", "distance_Å": 3.08, "neighbours": 8, "spins": "67% opposed", "J_meV": -2.3}, {"pair": "Ti–Ti", "distance_Å": 4.71, "neighbours": 10.7, "spins": "half opposed", "J_meV": 0.22}, {"pair": "Ti–Ti", "distance_Å": 4.71, "neighbours": 5.33, "spins": "opposed", "J_meV": 0.09}, {"pair": "Ti–Ti", "distance_Å": 5.03, "neighbours": 1.33, "spins": "parallel", "J_meV": -1.3}, {"pair": "Ti–Ti", "distance_Å": 5.03, "neighbours": 3.33, "spins": "parallel", "J_meV": -0.9}, {"pair": "Ti–Ti", "distance_Å": 5.03, "neighbours": 1.33, "spins": "parallel", "J_meV": 0.4}, {"pair": "Ti–Ti", "distance_Å": 5.63, "neighbours": 8, "spins": "parallel", "J_meV": {"from": 0.03, "to": 0.5}}, {"pair": "Ti–Ti", "distance_Å": 7.55, "neighbours": 1.33, "spins": "parallel", "J_meV": -5.6}, {"pair": "Ti–Ti", "distance_Å": 7.55, "neighbours": 0.667, "spins": "parallel", "J_meV": -4.0}, {"pair": "Ti–Ti", "distance_Å": 7.55, "neighbours": 8, "spins": "parallel", "J_meV": 0.1}]}, "ground_state": {"method": "r²SCAN", "program": "dft", "energy_above_hull_meV_per_atom": 0, "magnetic_order": "ferrimagnetic", "kind_of_order_is_decided_in_this_method": false}, "notes_on_the_results": {"notes": ["In this calculation it is a metal.", "All of one atom's couplings add up to: Ti +46.5 meV. In such a sum each counts as positive where it favours this order. The model fades them out between 12 and 24 Å, and each sum is of the faded ones, though the chief couplings are given whole. Pairs that the crystal's symmetry relates have different couplings in this order, which no Heisenberg model on a rigid lattice would give. The couplings are therefore averaged, and then add up to: Ti +44.2 meV. In the model, parallel spins lie 9.3 meV per spin above this order, with the structure held.", "Cooled in UppASD, the model ends in a spiral or canted state, 1.4 meV per spin below this order. That gain is 6.0% of the cooled state's energy. In that state the Ti–Ti pairs at 3.08 Å that are parallel in this order have a mean cosine of −0.45, and the Ti–Ti pairs at 7.55 Å that are parallel in this order have a mean cosine of +0.09. That is for the averaged couplings. With those that were calculated, a small turn lowers this order's energy.", "In a classical Monte Carlo (UppASD) the cooled state orders at 18 K, against 183 K in mean field. Since that state isn't the collinear order that was calculated, neither of its temperatures is given as a value. Couplings from small turns may not hold so far from the calculated order, so they suggest only that turning some spins would lower it. Many other orders have almost the same energy, and the order in which the simulated sample began may only be frozen in, so the Monte Carlo's figure is an upper bound. In a ferrimagnet the Curie–Weiss temperature describes only the susceptibility far above the transition, and says little about the transition itself.", "The response is on a k-mesh of 686 points, with a smearing of 0.1 eV.", "A metal's distant couplings converge slowly. In our test on 142 metals of up to 16 atoms, by the force theorem, a k-mesh 1.5 times as fine, with the couplings faded out by 36 Å, changed the mean-field temperature by a median 1%. It changed those stiffnesses and magnon speeds that we would give as values by a median 3%, and one in ten by over 14%, and it reversed the order's stability against small turns in 9 of the metals.", "The remaining notes are on the crystal's structure and ground state.", "The magnetic order is undecided, since the lowest states are too close to rank with confidence. DFT often gives a metal weak moments that the real one lacks, so this one's may not be real."]}, "run_times": {"this_property": ["r²SCAN single point (8 atoms, 108 k-points, spin-polarised, light settings): 18 s on 4 vCPUs (Intel Xeon).", "r²SCAN single point with exchange couplings (8 atoms, 686 k-points, spin-polarised): 10 min on 8 vCPUs (Intel Xeon).", "UppASD, classical Heisenberg Monte Carlo temperature scan with the model's ground state (6 spins and 8,154 couplings per cell, supercells of some thousands of spins): 18 min on 4 vCPUs (AMD EPYC).", "Together these used 2.5 vCPU-hours."]}}